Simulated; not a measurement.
{"formula": "Ni3PtSi4", "space_group": "P2_1/m", "property": "core-level shift in X-ray photoemission", "of": {"line": "Si 2p", "reference": "silicon, in space group 227"}, "method": {"name": "r²SCAN without spin–orbit coupling, with a core electron lifted to the Fermi level on one atom in a supercell of 64 atoms, and the valence electrons relaxed (ΔSCF). Our own script subtracts the reference crystal's result", "program": "VASP 6.6.1, with our DFT code and pydefect 0.10.1 for a charged supercell's images", "known_error": "In our tests on 43 lines of metals it missed the measured shifts by 0.3 eV on average, and Pd's and Pt's in intermetallics were about 0.6 too high."}, "notes": ["The reference is counted from its valence band's top, so the shift is higher than it would be from its Fermi level, by up to its gap. The reference's hole is corrected for its periodic images, and that is subtracted with it.", "The sites of Si are numbered as the structure lists them, and a value without a site is the mean over its atoms.", "A positive shift is a higher binding energy than the reference's. The initial-state part is from the level's depth in the ground state, and the screening part is positive where the hole is screened less well than in the reference. Satellites, vibrations and surfaces are left out.", "The level's depth is from the crystal's own cell, and the screening part from two runs of the supercell with the same settings, with the hole and without. There the hole's atom is a species of its own, and the others may have softer PAW files.", "The reference was calculated at its measured structure."], "structure": {"cell": {"a": 5.217, "b": 3.423, "c": 11.401, "beta": 90.28}, "sites": [["Ni", "2e", 0.0028, 0.25, 0.3506], ["Ni", "2e", 0.5063, 0.25, 0.9011], ["Ni", "2e", 0.5065, 0.25, 0.4096], ["Pt", "2e", 0.0048, 0.25, 0.8423], ["Si", "2e", 0.1781, 0.25, 0.5401], ["Si", "2e", 0.2009, 0.25, 0.0415], ["Si", "2e", 0.6632, 0.25, 0.219], ["Si", "2e", 0.676, 0.25, 0.6957]], "relaxed_in": "r²SCAN", "starting_structure": "an ordered model of a disordered alloy, made by putting other elements into a structure from the Materials Project or the Crystallography Open Database and relaxing it with the learned potential PET-OMat"}, "values": {"binding_energy_from_the_fermi_level_eV": 99.54, "binding_energy_shift_eV": 0.75, "initial_state_part_eV": 1.12, "screening_part_eV": -0.38, "binding_energy_from_the_fermi_level_by_site_eV": {"Si1": 99.38, "Si2": 99.71, "Si3": 99.49, "Si4": 99.57}, "binding_energy_shift_by_site_eV": {"Si1": 0.58, "Si2": 0.92, "Si3": 0.7, "Si4": 0.78}, "initial_state_part_by_site_eV": {"Si1": 0.98, "Si2": 1.25, "Si3": 1.11, "Si4": 1.16}, "screening_part_by_site_eV": {"Si1": -0.39, "Si2": -0.33, "Si3": -0.4, "Si4": -0.38}, "counted_from": "the Fermi level", "reference_counted_from": "the valence band's top"}, "ground_state": {"method": "r²SCAN", "program": "our DFT code", "energy_above_hull_meV_per_atom": 6, "magnetic_order": "none"}, "run_times": {"this_property": ["Our DFT code, r²SCAN DFPT permittivity and Born charges with their ground state (2 atoms, 9×9×9 k-mesh, further k-points of its own for the field's response): 3 s on 4 vCPUs (AMD EPYC).", "pydefect, image-charge correction: 2 s on 4 vCPUs (AMD EPYC).", "Its runs, timed or not, include those on its reference."]}}